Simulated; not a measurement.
{"reaction": "P(OtBu)3 → P(OH)(OtBu)2 + Me2C=CH2", "what": "Loss of an alkene from OtBu in tris(tert-butoxy)phosphine, in the gas", "ligands": {"OtBu": "tert-butoxo", "OH": "hydroxo"}, "about": "Each species is calculated as one uncharged molecule in vacuum, in its lowest form found, whatever its form in a real solid, liquid or vapour. Molecules are chosen to fill series, and some have never been made.", "series": ["Loss of an alkene from OtBu in M(OtBu)3, in the gas", "Loss of an alkene from X in PX3, in the gas"], "method": {"program": "The DFT code, in Gaussian basis sets, with all electrons and scalar relativity (X2C).", "structures": "Shapes, conformers and spins were searched with the learned potential OrbMol-v2. The lowest few of each spin were then relaxed in PBE0-D3(BJ), which also gave the harmonic vibrations. That used x2c-TZVPPall on C and H, and the energies' basis on other atoms.", "energies": "Single points on those structures, each with a search for lower electronic states, in x2c-TZVPPall (quadruple zeta from K on) with added diffuse functions, and with no counterpoise correction. Open shells are unrestricted, and so is a singlet where that lowers it. Each species has the spin that is lowest in ωB97M-V, which is the main method. ωB97M(2) is a double hybrid.", "CCSD(T)": "On restricted Hartree–Fock orbitals, in x2c-TZVPPall, plus MP2's change on going to x2c-QZVPPall with added diffuse functions. Hf to Hg instead have cc-pwCVTZ-PP and cc-pwCVQZ-PP, with core potentials. The valence is correlated, with any shells just under it, and the rest is frozen. It isn't extrapolated to a complete basis.", "thermal_terms": "An ideal gas at 1 bar, of rigid rotors with PBE0-D3(BJ)'s unscaled harmonic vibrations. The entropy of modes under about 100 cm⁻¹ is damped by Grimme's formula. Only one conformer counts, so entropies and free energies of floppy molecules are rough. All the methods share these terms, and the spin–orbit shift.", "charges_and_bond_orders": "Intrinsic charges and spin populations come from the DFT code's own form of intrinsic atomic orbitals, and bond orders are Wiberg–Mayer indices in similar orbitals.", "spin_orbit_coupling": "Only degenerate radicals' first-order lowering is counted, from their PBE0 orbitals, or for a free atom from the DFT code's built-in PBE atom."}, "check_against_measurements": "This kind of step is unchecked, as the check had no such case. On 16 measured enthalpies of reductive elimination (of H2, CH4, SiH4 or a halogen, mostly from groups 13 and 14), ωB97M-V is off by a mean of 11 kJ/mol (3.7%), and passes the marks that were set beforehand.", "check_of_the_search": "Of 139 random reactions that were searched again, with 2.5 times the effort and other random starts, 0 of 263 species and 2 of 32 saddles came out over 4 kJ/mol lower. The largest fall in a barrier was 41 kJ/mol (13%). The reaction enthalpies moved by a mean of 0.1 kJ/mol (0.04%). That leaves out 1 whose repeat hadn't ended.", "products_less_reactants": {"enthalpy_at_298_K_kJ_per_mol": {"ωB97M-V": 59.4, "PBE0-D3(BJ)": 60.7, "r²SCAN-D4": 58.5, "ωB97M(2)": 60.5, "CCSD(T)": 57.3}, "agreement": "The 5 values agree on its sign. They span 3 kJ/mol, or 6% of ωB97M-V's.", "its_parts_kJ_per_mol": {"ωB97M-V electronic energy": 68.7, "spin–orbit shift": 0.0, "PBE0-D3(BJ) zero-point energy": -11.6, "heating to 298 K": 2.2}, "PBE0-D3(BJ)_entropy_at_298_K_J_per_mol_K": 196, "ωB97M-V_Gibbs_energy_at_1_bar_kJ_per_mol": {"298 K": 1, "500 K": -41, "700 K": -82}, "D3(BJ)_dispersion's_part_of_PBE0's_value_kJ_per_mol": 23.1}, "barrier": {"path": "One step, in the reactant's spin, in which a hydrogen moves from the alkyl group's second carbon to the ligand's donor atom, whose bond to that group breaks. No other mechanism was searched, and one may be faster.", "search": "It's the lowest found in 48 tries with the learned potential OrbMol-v2, refined in PBE0-D3(BJ). It was followed downhill to both sides in PBE0-D3(BJ) too.", "check_against_measurements": "This kind of step is unchecked, as the check had no such case. A check on 9 measured activation energies (of β-hydride elimination from alkyls of B, Al and Ga, and of the decay of SiH4, Si2H6 and GeH4) missed its marks, as only 5 gave a saddle in PBE0. With ωB97M-V added for such saddles, 9 of the same cases give one, and ωB97M-V is off by a mean of 10 kJ/mol (6.3%), and most on Si2H6, whose saddle lies under its products. Its changes between like molecules are 83% off, and too few are clear for a verdict.", "from_the_separate_reactants_to_the_saddle_without_tunnelling": {"enthalpy_at_298_K_kJ_per_mol": {"ωB97M-V": 211.1, "PBE0-D3(BJ)": 201.8, "r²SCAN-D4": 184.8, "ωB97M(2)": 214.5, "CCSD(T)": 219.9}, "agreement": "The 5 values agree on its sign. They span 35 kJ/mol, or 17% of ωB97M-V's.", "its_parts_kJ_per_mol": {"ωB97M-V electronic energy": 230.3, "spin–orbit shift": 0.0, "PBE0-D3(BJ) zero-point energy": -21.1, "heating to 298 K": 1.9}, "PBE0-D3(BJ)_entropy_at_298_K_J_per_mol_K": 18, "ωB97M-V_Gibbs_energy_at_1_bar_kJ_per_mol": {"298 K": 206, "500 K": 203, "700 K": 201}, "D3(BJ)_dispersion's_part_of_PBE0's_value_kJ_per_mol": 0.8}, "saddle_in_PBE0-D3(BJ)": {"imaginary_wavenumber_cm⁻¹": 1272, "breaking": [{"bond": "C–H", "length_Å": 1.236, "order": 0.53}, {"bond": "O–C", "length_Å": 2.293, "order": 0.18}], "forming": [{"bond": "O–H", "length_Å": 1.461, "order": 0.22}], "moving_hydrogen's_intrinsic_charge_e": 0.33, "centre's_intrinsic_charge_e": 1.18, "atoms_Å": "P 0.000 0.000 0.000; C 2.821 2.614 -0.909; C 1.609 1.770 -1.262; C 0.421 2.669 -1.583; C 1.928 0.868 -2.449; O 1.351 0.985 -0.095; H 3.660 1.971 -0.639; H 2.599 3.262 -0.060; H 3.118 3.240 -1.754; H -0.461 2.077 -1.832; H 0.651 3.316 -2.432; H 0.178 3.298 -0.725; H 2.173 1.467 -3.329; H 2.781 0.229 -2.216; H 1.074 0.233 -2.688; C -1.277 3.033 2.164; C -0.686 1.959 2.855; C -1.512 0.997 3.611; C 0.782 1.854 2.971; O -0.984 0.822 0.886; H -2.320 3.255 2.368; H -1.246 2.216 1.238; H -0.644 3.872 1.899; H -2.538 0.979 3.251; H -1.520 1.335 4.656; H -1.084 -0.002 3.573; H 1.046 2.273 3.951; H 1.293 2.423 2.198; H 1.109 0.817 2.933; C 2.261 -2.174 -0.129; C 1.164 -2.261 0.923; C 1.745 -2.721 2.249; C 0.059 -3.205 0.471; O 0.611 -0.969 1.197; H 2.744 -3.146 -0.251; H 1.849 -1.873 -1.093; H 3.011 -1.440 0.166; H 2.529 -2.035 2.575; H 2.174 -3.721 2.156; H 0.966 -2.746 3.012; H 0.452 -4.211 0.313; H -0.727 -3.252 1.227; H -0.384 -2.854 -0.462"}}, "rates": {"method": "Transition-state theory for this one path, with no tunnelling or recrossing. It's capped where the step or its reverse would outrun the collisions of hard spheres 5 Å across. It's the forward rate alone, in the high-pressure limit, so a small molecule at a reactor's pressure can be far slower, and a surface far faster. The rates aren't checked against measurements, and an error of 10 kJ/mol changes one 8-fold at 300 °C. The methods share their entropies, whose error can be tenfold too, and isn't in the spread.", "200 °C": {"log10_of_the_rate_per_s": {"ωB97M-V": -9.5, "PBE0-D3(BJ)": -8.4, "r²SCAN-D4": -6.6, "ωB97M(2)": -9.8, "CCSD(T)": -10.4}, "spread_across_methods_in_powers_of_ten": 3.9, "in_ωB97M-V": {"set_by": "the saddle", "ΔH_kJ_per_mol": 212, "log10_of_the_prefactor_of_exp(−ΔH/RT)_per_s": 13.9}}, "300 °C": {"log10_of_the_rate_per_s": {"ωB97M-V": -5.3, "PBE0-D3(BJ)": -4.5, "r²SCAN-D4": -2.9, "ωB97M(2)": -5.7, "CCSD(T)": -6.1}, "spread_across_methods_in_powers_of_ten": 3.2, "in_ωB97M-V": {"set_by": "the saddle", "ΔH_kJ_per_mol": 212, "log10_of_the_prefactor_of_exp(−ΔH/RT)_per_s": 14.0}}, "400 °C": {"log10_of_the_rate_per_s": {"ωB97M-V": -2.4, "PBE0-D3(BJ)": -1.7, "r²SCAN-D4": -0.4, "ωB97M(2)": -2.7, "CCSD(T)": -3.1}, "spread_across_methods_in_powers_of_ten": 2.7, "in_ωB97M-V": {"set_by": "the saddle", "ΔH_kJ_per_mol": 212, "log10_of_the_prefactor_of_exp(−ΔH/RT)_per_s": 14.0}}}, "species": [{"species": "P(OtBu)3", "name": "tris(tert-butoxy)phosphine", "formula": "C12H27O3P", "spin": "singlet", "starts_relaxed": {"by the learned potential": 48, "by DFT, until clearly higher": 2}, "in_PBE0-D3(BJ)": {"bonds_to_the_centre": [{"ligand": "OtBu", "count": 2, "distances_Å": {"P–O": 1.64}, "bond_order": 0.8, "relaxed_force_constant_N_per_m": 379, "ligand's_intrinsic_charge_e": -0.41}, {"ligand": "OtBu", "count": 1, "distances_Å": {"P–O": 1.606}, "bond_order": 0.87, "relaxed_force_constant_N_per_m": 447, "ligand's_intrinsic_charge_e": -0.4}], "angles_degrees": {"O–P–O": [96, 100, 104]}, "centre's_charge_e": {"intrinsic": 1.2, "Bader": 2.3}, "dipole_moment_D": 0.92, "highest_filled_level_eV": -6.36, "orbital_gap_eV": 6.16, "zero_point_energy_kJ_per_mol": 998.6, "entropy_at_298_K_J_per_mol_K": 609, "strongest_harmonic_infrared_bands_[cm⁻¹,km/mol]": [[959, 366], [992, 407], [1211, 263], [1392, 137], [3138, 257]], "atoms_Å": "P 0.000 0.000 0.000; C 2.896 2.426 -1.051; C 1.599 1.694 -1.343; C 0.463 2.686 -1.543; C 1.758 0.799 -2.564; O 1.369 0.886 -0.173; H 3.701 1.712 -0.872; H 2.787 3.050 -0.163; H 3.174 3.063 -1.893; H -0.478 2.172 -1.749; H 0.684 3.344 -2.385; H 0.328 3.298 -0.650; H 1.995 1.399 -3.445; H 2.566 0.084 -2.405; H 0.838 0.247 -2.763; C -1.809 2.722 2.139; C -0.902 1.505 2.188; C -1.447 0.473 3.161; C 0.512 1.914 2.564; O -0.977 0.949 0.851; H -1.860 3.198 3.120; H -2.816 2.431 1.839; H -1.432 3.449 1.419; H -2.445 0.158 2.853; H -1.513 0.901 4.163; H -0.799 -0.401 3.194; H 0.498 2.356 3.563; H 0.905 2.653 1.866; H 1.184 1.058 2.571; C 1.993 -2.377 -0.192; C 0.972 -2.322 0.933; C 1.593 -2.787 2.237; C -0.257 -3.151 0.597; O 0.575 -0.960 1.188; H 2.360 -3.397 -0.316; H 1.550 -2.060 -1.138; H 2.837 -1.722 0.029; H 2.457 -2.170 2.486; H 1.916 -3.826 2.157; H 0.869 -2.711 3.050; H 0.016 -4.199 0.459; H -0.989 -3.086 1.404; H -0.725 -2.794 -0.322"}}, {"species": "P(OH)(OtBu)2", "name": "bis(tert-butoxy)(hydroxy)phosphine", "formula": "C8H19O3P", "spin": "singlet", "starts_relaxed": {"by the learned potential": 40, "by DFT, until clearly higher": 2}, "in_PBE0-D3(BJ)": {"bonds_to_the_centre": [{"ligand": "OH", "count": 1, "distances_Å": {"P–O": 1.621}, "bond_order": 0.86, "relaxed_force_constant_N_per_m": 443, "ligand's_intrinsic_charge_e": -0.42}, {"ligand": "OtBu", "count": 2, "distances_Å": {"P–O": 1.636}, "bond_order": 0.81, "relaxed_force_constant_N_per_m": 392, "ligand's_intrinsic_charge_e": -0.41}], "angles_degrees": {"O–P–O": [96, 97, 102]}, "centre's_charge_e": {"intrinsic": 1.23, "Bader": 2.3}, "dipole_moment_D": 1.75, "highest_filled_level_eV": -6.7, "orbital_gap_eV": 6.5, "zero_point_energy_kJ_per_mol": 703.8, "entropy_at_298_K_J_per_mol_K": 515, "strongest_harmonic_infrared_bands_[cm⁻¹,km/mol]": [[827, 118], [847, 233], [963, 394], [1212, 144], [3139, 154]], "atoms_Å": "P 0.000 0.000 0.000; O -0.259 1.308 -0.923; H -0.064 2.129 -0.455; C 3.903 0.083 0.367; C 2.637 -0.483 -0.248; C 2.541 -1.979 0.013; C 2.590 -0.188 -1.739; O 1.564 0.197 0.437; H 4.784 -0.386 -0.074; H 3.913 -0.096 1.443; H 3.958 1.159 0.197; H 1.616 -2.387 -0.398; H 2.564 -2.179 1.085; H 3.380 -2.499 -0.453; H 1.686 -0.598 -2.194; H 3.453 -0.635 -2.237; H 2.603 0.888 -1.917; C -2.420 -0.949 1.926; C -1.158 -0.258 2.418; C -1.472 0.689 3.559; C -0.109 -1.274 2.841; O -0.644 0.592 1.371; H -2.200 -1.605 1.083; H -2.859 -1.551 2.724; H -3.155 -0.209 1.605; H -0.565 1.197 3.890; H -1.894 0.141 4.403; H -2.192 1.442 3.237; H 0.819 -0.773 3.117; H -0.469 -1.848 3.696; H 0.106 -1.976 2.032"}}, {"species": "Me2C=CH2", "name": "isobutene", "formula": "C4H8", "smiles": "C=C(C)C", "spin": "singlet"}], "run_times": ["search over shapes, conformers and spins, with the learned potential OrbMol-v2, 3 runs (12 to 43 atoms): 18 to 286 s each on 4 vCPUs (AMD EPYC, Intel Xeon).", "PBE0-D3(BJ) relaxations and vibrations, in the DFT code, 2 runs (31 to 43 atoms): 189 to 405 s each on 16 vCPUs (AMD EPYC).", "single points in four functionals, with PBE0's charges and bond orders, in the DFT code, 3 runs (31 to 43 atoms): 127 to 302 s each on 16 vCPUs (AMD EPYC).", "PBE0-D3(BJ) relaxations and vibrations, in the DFT code (12 atoms): 16 s on 4 vCPUs (AMD EPYC).", "single points in four functionals, with PBE0's charges and bond orders, in the DFT code (12 atoms): 53 s on 4 vCPUs (AMD EPYC).", "CCSD(T) in a triple-zeta basis, and MP2 in a quadruple-zeta one, in the DFT code, 3 runs (31 to 43 atoms): 53 to 133 s each on one H200.", "CCSD(T) in a triple-zeta basis, and MP2 in a quadruple-zeta one, in the DFT code (12 atoms): 16 s on 8 vCPUs (AMD EPYC).", "search for the saddle point, with the learned potential OrbMol-v2 (43 atoms): 1,601 s on 4 vCPUs (AMD EPYC).", "PBE0-D3(BJ) saddle search and vibrations, in the DFT code (43 atoms): 801 s on 16 vCPUs (AMD EPYC)."]}